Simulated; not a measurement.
{"formula": "RbK2AgF6", "space_group": "P2_1/c", "property": "effective masses", "method": {"name": "r²SCAN without spin–orbit coupling or phonons, as the bare bands' conductivity masses, averaged over each edge's carriers at 300 K", "program": "The DFT code and BoltzTraP2 26.3.1"}, "notes": ["A carrier's mass is the harmonic mean over directions.", "The distance to the next band is the least at one k-point, among the states within 0.1 eV of the edge.", "A density-of-states mass is that of one band with both spins which would hold as many carriers.", "The moments are held in their order, which a real crystal may have lost at 300 K. Another order, even of nearly the same energy, can halve or double a heavy mass.", "Values are capped at 50 mₑ. A heavier mass is only rough, and the interpolation's noise can make it far too light.", "Coordinates of k are in the reciprocal axes of the conventional cell.", "The remaining notes are on the crystal's structure and ground state.", "r²SCAN can choose the wrong magnetic order, or give one to a crystal that really has none."], "caution": "Some of these results are doubtful; see the notes after them.", "values": {"electron_mass_mₑ": 15, "electron_masses_by_direction_mₑ": {"along b": 9.6, "along a": 12, "normal to the ab plane": "over 50"}, "electron_density_of_states_mass_mₑ": 12, "effective_density_of_conduction_states_at_300_K_per_cm3": 1e+21, "conduction_bottom_at": "zone-boundary point k = (0.5, 0.5, −0.5)", "distance_to_the_next_conduction_band_of_its_spin_eV": 0.0, "distance_to_the_conduction_bottom_of_the_other_spin_eV": 4.28, "hole_mass_mₑ": 8.4, "hole_masses_by_direction_mₑ": {"along b": 6.1, "at 2° from a": 7.3, "at 2° from the normal to the ab plane": 18}, "hole_density_of_states_mass_mₑ": 10, "effective_density_of_valence_states_at_300_K_per_cm3": 8e+20, "valence_top_at": "zone-boundary point k = (0.5, 0, 0)", "distance_to_the_next_valence_band_of_its_spin_eV": 0.0, "distance_to_the_valence_top_of_the_other_spin_eV": 1.0}, "structure": {"cell": {"a": 6.222, "b": 6.671, "c": 10.649, "beta": 123.98}, "sites": [["Rb", "2a", 0, 0, 0], ["K", "4e", 0.2192, 0.0547, 0.7374], ["Ag", "2d", 0.5, 0, 0.5], ["F", "4e", 0.1847, 0.1643, 0.4603], ["F", "4e", 0.2561, 0.7489, 0.4111], ["F", "4e", 0.4106, 0.0807, 0.2872]], "relaxed_in": "r²SCAN", "starting_structure": "a calculated one from the Alexandria database"}, "ground_state": {"method": "r²SCAN", "program": "dft", "energy_above_hull_meV_per_atom": 20, "magnetic_order": "ferromagnetic", "kind_of_order_is_decided_in_this_method": false}, "notes_on_the_results": {"notes": ["Electrons, whose edge lies at the zone-boundary point k = (0.5, 0.5, −0.5): 9.57 mₑ along b, 12.4 along a and 74 normal to the ab plane, with a harmonic mean of 15.1. Their density-of-states mass, that of one band with both spins which would hold as many carriers as all their valleys do, is 11.7 mₑ. Two bands of one spin meet at the edge, to within 5 meV. The other spin's edge lies about 4.28 eV higher.", "The gap of these bands, 1.38 eV, is well under HSE06's, 2.91, so their edges may be other states than the real ones, or have other shapes.", "The remaining notes are on the crystal's structure and ground state.", "The magnetic order is undecided, since the lowest states are too close to rank with confidence.", "The gap depends on the order: in r²SCAN and on the same k-points, another state, with opposed spins and no net moment, has a gap that is 0.12 eV wider.", "Without a U, the gap in r²SCAN of a compound with moments on an open d shell can be several times too narrow."], "on_the_method": {"known_error": "We have no test on magnets or on bands as narrow as its electrons' and holes', whose masses depend strongly on the functional, and whose real carriers often hop as small polarons."}}, "run_times": {"this_property": ["r²SCAN single point with band energies, 5 runs (20 atoms, 108 k-points, spin-polarised): from 30 s (bands at 168 k-points) to 77 s (bands at 320 k-points) on 16 vCPUs, summing to 4.9 min.", "BoltzTraP2, band interpolation and Boltzmann transport (20 atoms, 8 bands, 468 irreducible k-points): 8 s on 4 vCPUs (Intel Xeon).", "Together these used 79 vCPU-minutes."]}}